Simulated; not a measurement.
{"formula": "Ba3GeO", "space_group": "Pnma", "property": "shifts of the vibrations at Γ with pressure", "method": {"name": "harmonic modes at Γ, from force constants by displacements in r²SCAN+rVV10, in cells with 2% less and more volume, with the shape and atoms relaxed", "program": "The DFT code, with our own scripts for the modes and their slopes", "known_error": "In our tests on 14 insulators without moments, half of 62 measured slopes, all under 10 cm⁻¹ per GPa, were met within 0.4, and nine in ten within 1.1."}, "notes": ["A Grüneisen parameter is −d ln ν/d ln V, and a slope is that times the frequency over the bulk modulus, both at zero pressure and 0 K.", "Under 50 cm⁻¹ neither a Grüneisen parameter nor a slope counts as a value, since a small error in the forces can change them much.", "In our tests, two codes' Grüneisen parameters differed by up to 0.15 for lines above 170 cm⁻¹, and mostly by up to 0.4 for those from 90 to 150, and none under 90 was compared. For a line near 90 cm⁻¹ that pressure softens fast, they were −5.9 and −4.4.", "Polar modes are taken at their transverse frequencies."], "caution": "The crystal's structure or ground state is in some doubt; see the notes after the results.", "values": {"highest_mode_slope_cm-1_per_GPa": 10.9, "highest_mode_gruneisen_parameter": 1.51, "least_gruneisen_parameter_of_modes_from_50_cm-1": -0.2, "modes": [{"frequency_cm-1": 32, "symmetry": "Ag", "allowed_in": "Raman", "gruneisen_parameter": null, "slope_cm-1_per_GPa": null, "kinetic_energy_and_motion": "Ba 94%"}, {"frequency_cm-1": 34, "symmetry": "Au", "allowed_in": "neither Raman nor infrared", "gruneisen_parameter": null, "slope_cm-1_per_GPa": null, "kinetic_energy_and_motion": "Ba 90%"}, {"frequency_cm-1": 35, "symmetry": "B2g", "allowed_in": "Raman", "gruneisen_parameter": null, "slope_cm-1_per_GPa": null, "kinetic_energy_and_motion": "Ba 99%"}, {"frequency_cm-1": 36, "symmetry": "B1g", "allowed_in": "Raman", "gruneisen_parameter": null, "slope_cm-1_per_GPa": null, "kinetic_energy_and_motion": "Ba 98%"}, {"frequency_cm-1": 43, "symmetry": "B2u", "allowed_in": "infrared", "gruneisen_parameter": null, "slope_cm-1_per_GPa": null, "kinetic_energy_and_motion": "Ba 95%"}, {"frequency_cm-1": 46, "symmetry": "B3u", "allowed_in": "infrared", "gruneisen_parameter": null, "slope_cm-1_per_GPa": null, "kinetic_energy_and_motion": "Ba 96%"}, {"frequency_cm-1": 51, "symmetry": "Ag", "allowed_in": "Raman", "gruneisen_parameter": 0.8, "slope_cm-1_per_GPa": 0.9, "kinetic_energy_and_motion": "Ba 87%"}, {"frequency_cm-1": 53, "symmetry": "Au", "allowed_in": "neither Raman nor infrared", "gruneisen_parameter": -0.2, "slope_cm-1_per_GPa": -0.2, "kinetic_energy_and_motion": "Ba 90%"}, {"frequency_cm-1": 53, "symmetry": "Ag", "allowed_in": "Raman", "gruneisen_parameter": 0.7, "slope_cm-1_per_GPa": 0.8, "kinetic_energy_and_motion": "Ba 90%"}, {"frequency_cm-1": 60, "symmetry": "B1u", "allowed_in": "infrared", "gruneisen_parameter": 0.4, "slope_cm-1_per_GPa": 0.6, "kinetic_energy_and_motion": "Ba 91%"}, {"frequency_cm-1": 62, "symmetry": "B1g", "allowed_in": "Raman", "gruneisen_parameter": 0.9, "slope_cm-1_per_GPa": 1.3, "kinetic_energy_and_motion": "Ba 91%"}, {"frequency_cm-1": 63, "symmetry": "B2g", "allowed_in": "Raman", "gruneisen_parameter": 0.4, "slope_cm-1_per_GPa": 0.6, "kinetic_energy_and_motion": "Ba 70%, Ge 30%"}, {"frequency_cm-1": 63, "symmetry": "B3g", "allowed_in": "Raman", "gruneisen_parameter": 1.7, "slope_cm-1_per_GPa": 2.5, "kinetic_energy_and_motion": "Ba 94%"}, {"frequency_cm-1": 63, "symmetry": "B1u", "allowed_in": "infrared", "gruneisen_parameter": -0.2, "slope_cm-1_per_GPa": -0.3, "kinetic_energy_and_motion": "Ba 87%"}, {"frequency_cm-1": 67, "symmetry": "B1g", "allowed_in": "Raman", "gruneisen_parameter": 3.3, "slope_cm-1_per_GPa": 5.2, "kinetic_energy_and_motion": "Ba 100%"}, {"frequency_cm-1": 67, "symmetry": "B3g", "allowed_in": "Raman", "gruneisen_parameter": 2.6, "slope_cm-1_per_GPa": 4.1, "kinetic_energy_and_motion": "Ba 99%"}, {"frequency_cm-1": 70, "symmetry": "B3u", "allowed_in": "infrared", "gruneisen_parameter": 0.8, "slope_cm-1_per_GPa": 1.3, "kinetic_energy_and_motion": "Ba 64%, Ge 35%"}, {"frequency_cm-1": 73, "symmetry": "Ag", "allowed_in": "Raman", "gruneisen_parameter": 2.2, "slope_cm-1_per_GPa": 3.9, "kinetic_energy_and_motion": "Ba 98%"}, {"frequency_cm-1": 77, "symmetry": "B1u", "allowed_in": "infrared", "gruneisen_parameter": 0.8, "slope_cm-1_per_GPa": 1.5, "kinetic_energy_and_motion": "Ba 88%"}, {"frequency_cm-1": 84, "symmetry": "B3u", "allowed_in": "infrared", "gruneisen_parameter": 1.0, "slope_cm-1_per_GPa": 1.9, "kinetic_energy_and_motion": "Ba 78%, Ge 21%"}, {"frequency_cm-1": 90, "symmetry": "B3g", "allowed_in": "Raman", "gruneisen_parameter": -0.1, "slope_cm-1_per_GPa": -0.2, "kinetic_energy_and_motion": "Ge 64%, Ba 36%"}, {"frequency_cm-1": 90, "symmetry": "B2u", "allowed_in": "infrared", "gruneisen_parameter": 1.2, "slope_cm-1_per_GPa": 2.6, "kinetic_energy_and_motion": "Ge 62%, Ba 37%"}, {"frequency_cm-1": 91, "symmetry": "B3u", "allowed_in": "infrared", "gruneisen_parameter": 1.3, "slope_cm-1_per_GPa": 2.8, "kinetic_energy_and_motion": "Ge 53%, Ba 46%"}, {"frequency_cm-1": 91, "symmetry": "Au", "allowed_in": "neither Raman nor infrared", "gruneisen_parameter": 1.1, "slope_cm-1_per_GPa": 2.4, "kinetic_energy_and_motion": "Ba 98%"}, {"frequency_cm-1": 91, "symmetry": "B2g", "allowed_in": "Raman", "gruneisen_parameter": 0.0, "slope_cm-1_per_GPa": -0.1, "kinetic_energy_and_motion": "Ge 76%, Ba 24%"}, {"frequency_cm-1": 92, "symmetry": "Ag", "allowed_in": "Raman", "gruneisen_parameter": 0.4, "slope_cm-1_per_GPa": 1.0, "kinetic_energy_and_motion": "Ge 63%, Ba 37%"}, {"frequency_cm-1": 93, "symmetry": "Au", "allowed_in": "neither Raman nor infrared", "gruneisen_parameter": 0.9, "slope_cm-1_per_GPa": 2.0, "kinetic_energy_and_motion": "Ba 60%, Ge 38%"}, {"frequency_cm-1": 98, "symmetry": "Ag", "allowed_in": "Raman", "gruneisen_parameter": 1.0, "slope_cm-1_per_GPa": 2.3, "kinetic_energy_and_motion": "Ge 52%, Ba 48%"}, {"frequency_cm-1": 99, "symmetry": "B1g", "allowed_in": "Raman", "gruneisen_parameter": 2.0, "slope_cm-1_per_GPa": 4.8, "kinetic_energy_and_motion": "Ba 75%, Ge 25%"}, {"frequency_cm-1": 99, "symmetry": "B1u", "allowed_in": "infrared", "gruneisen_parameter": 1.1, "slope_cm-1_per_GPa": 2.5, "kinetic_energy_and_motion": "Ge 64%, Ba 36%"}, {"frequency_cm-1": 100, "symmetry": "B2g", "allowed_in": "Raman", "gruneisen_parameter": 1.4, "slope_cm-1_per_GPa": 3.3, "kinetic_energy_and_motion": "Ba 66%, Ge 34%"}, {"frequency_cm-1": 103, "symmetry": "B2u", "allowed_in": "infrared", "gruneisen_parameter": 0.9, "slope_cm-1_per_GPa": 2.2, "kinetic_energy_and_motion": "Ba 89%"}, {"frequency_cm-1": 106, "symmetry": "B2g", "allowed_in": "Raman", "gruneisen_parameter": 0.6, "slope_cm-1_per_GPa": 1.4, "kinetic_energy_and_motion": "Ba 96%"}, {"frequency_cm-1": 109, "symmetry": "B1u", "allowed_in": "infrared", "gruneisen_parameter": 1.1, "slope_cm-1_per_GPa": 3.0, "kinetic_energy_and_motion": "Ba 53%, Ge 46%"}, {"frequency_cm-1": 112, "symmetry": "B3g", "allowed_in": "Raman", "gruneisen_parameter": 1.5, "slope_cm-1_per_GPa": 4.0, "kinetic_energy_and_motion": "Ba 71%, Ge 29%"}, {"frequency_cm-1": 112, "symmetry": "B3u", "allowed_in": "infrared", "gruneisen_parameter": 1.1, "slope_cm-1_per_GPa": 2.9, "kinetic_energy_and_motion": "Ba 98%"}, {"frequency_cm-1": 115, "symmetry": "B2u", "allowed_in": "infrared", "gruneisen_parameter": 1.6, "slope_cm-1_per_GPa": 4.5, "kinetic_energy_and_motion": "Ba 91%"}, {"frequency_cm-1": 120, "symmetry": "Au", "allowed_in": "neither Raman nor infrared", "gruneisen_parameter": 1.5, "slope_cm-1_per_GPa": 4.2, "kinetic_energy_and_motion": "Ba 57%, Ge 43%"}, {"frequency_cm-1": 124, "symmetry": "B2g", "allowed_in": "Raman", "gruneisen_parameter": 1.4, "slope_cm-1_per_GPa": 4.2, "kinetic_energy_and_motion": "Ge 50%, Ba 50%"}, {"frequency_cm-1": 126, "symmetry": "Ag", "allowed_in": "Raman", "gruneisen_parameter": 1.7, "slope_cm-1_per_GPa": 5.0, "kinetic_energy_and_motion": "Ge 55%, Ba 45%"}, {"frequency_cm-1": 129, "symmetry": "B1u", "allowed_in": "infrared", "gruneisen_parameter": 1.7, "slope_cm-1_per_GPa": 5.2, "kinetic_energy_and_motion": "Ba 59%, Ge 41%"}, {"frequency_cm-1": 129, "symmetry": "B3u", "allowed_in": "infrared", "gruneisen_parameter": 1.8, "slope_cm-1_per_GPa": 5.4, "kinetic_energy_and_motion": "Ge 68%, Ba 29%"}, {"frequency_cm-1": 142, "symmetry": "B1g", "allowed_in": "Raman", "gruneisen_parameter": 1.1, "slope_cm-1_per_GPa": 3.8, "kinetic_energy_and_motion": "Ge 64%, Ba 36%"}, {"frequency_cm-1": 144, "symmetry": "B2g", "allowed_in": "Raman", "gruneisen_parameter": 1.4, "slope_cm-1_per_GPa": 4.7, "kinetic_energy_and_motion": "Ba 95%"}, {"frequency_cm-1": 157, "symmetry": "B3g", "allowed_in": "Raman", "gruneisen_parameter": 1.2, "slope_cm-1_per_GPa": 4.6, "kinetic_energy_and_motion": "Ba 100%"}, {"frequency_cm-1": 179, "symmetry": "B2u", "allowed_in": "infrared", "gruneisen_parameter": 2.34, "slope_cm-1_per_GPa": 9.9, "kinetic_energy_and_motion": "O 97%; stretches Ba–O"}, {"frequency_cm-1": 188, "symmetry": "B3u", "allowed_in": "infrared", "gruneisen_parameter": 2.32, "slope_cm-1_per_GPa": 10.3, "kinetic_energy_and_motion": "O 96%; stretches Ba–O"}, {"frequency_cm-1": 189, "symmetry": "B1u", "allowed_in": "infrared", "gruneisen_parameter": 2.35, "slope_cm-1_per_GPa": 10.5, "kinetic_energy_and_motion": "O 96%; stretches Ba–O"}, {"frequency_cm-1": 191, "symmetry": "Au", "allowed_in": "neither Raman nor infrared", "gruneisen_parameter": 2.61, "slope_cm-1_per_GPa": 11.7, "kinetic_energy_and_motion": "O 96%; stretches Ba–O"}, {"frequency_cm-1": 195, "symmetry": "Au", "allowed_in": "neither Raman nor infrared", "gruneisen_parameter": 2.5, "slope_cm-1_per_GPa": 11.5, "kinetic_energy_and_motion": "O 98%; stretches Ba–O"}, {"frequency_cm-1": 196, "symmetry": "B2u", "allowed_in": "infrared", "gruneisen_parameter": 2.36, "slope_cm-1_per_GPa": 10.9, "kinetic_energy_and_motion": "O 98%; stretches Ba–O"}, {"frequency_cm-1": 284, "symmetry": "B1u", "allowed_in": "infrared", "gruneisen_parameter": 1.76, "slope_cm-1_per_GPa": 11.8, "kinetic_energy_and_motion": "O 98%; stretches Ba–O"}, {"frequency_cm-1": 287, "symmetry": "B3u", "allowed_in": "infrared", "gruneisen_parameter": 1.68, "slope_cm-1_per_GPa": 11.4, "kinetic_energy_and_motion": "O 97%; stretches Ba–O"}, {"frequency_cm-1": 289, "symmetry": "B1u", "allowed_in": "infrared", "gruneisen_parameter": 1.7, "slope_cm-1_per_GPa": 11.6, "kinetic_energy_and_motion": "O 99%; stretches Ba–O"}, {"frequency_cm-1": 293, "symmetry": "Au", "allowed_in": "neither Raman nor infrared", "gruneisen_parameter": 1.73, "slope_cm-1_per_GPa": 12.0, "kinetic_energy_and_motion": "O 100%; stretches Ba–O"}, {"frequency_cm-1": 298, "symmetry": "B2u", "allowed_in": "infrared", "gruneisen_parameter": 1.82, "slope_cm-1_per_GPa": 12.8, "kinetic_energy_and_motion": "O 99%; stretches Ba–O"}, {"frequency_cm-1": 306, "symmetry": "B3u", "allowed_in": "infrared", "gruneisen_parameter": 1.51, "slope_cm-1_per_GPa": 10.9, "kinetic_energy_and_motion": "O 98%; stretches Ba–O"}], "bulk_modulus_GPa": 42, "percent_change_of_axes_for_1_percent_of_volume": {"a": 0.39, "b": 0.34, "c": 0.27}}, "structure": {"cell": {"a": 7.58, "b": 10.705, "c": 7.511}, "sites": [["Ba", "4c", 0.0148, 0.25, 0.073], ["Ba", "8d", 0.217, 0.0379, 0.7162], ["Ge", "4c", 0.4706, 0.25, 0.9902], ["O", "4a", 0, 0, 0]], "relaxed_in": "r²SCAN+rVV10", "starting_structure": "a calculated one from the Materials Project"}, "ground_state": {"method": "r²SCAN+rVV10", "program": "dft", "energy_above_hull_meV_per_atom": 0, "magnetic_order": "none"}, "notes_on_the_results": {"notes": ["A separate calculation of its harmonic spectrum, by frozen waves, found no imaginary mode at its own wavevectors.", "The remaining notes are on the crystal's structure and ground state.", "In r²SCAN+rVV10, a gap as narrow as this crystal's is often half the real one, or less."]}, "run_times": {"this_property": ["r²SCAN+rVV10 relaxation in a fixed cell, 6 runs (20 atoms, 72 k-points): from 16 s (1 step) to 34 s (4 steps) on 16 vCPUs, summing to 2.5 min.", "r²SCAN+rVV10 finite-difference Γ-point phonons with their ground state, 4 runs (20 atoms): from 4.9 min (72 k-points) to 18 min (240 k-points) on 16 vCPUs, summing to 51 min.", "Together these used 14 vCPU-hours."]}}